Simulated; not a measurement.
{"formula": "Sr2Zn2O2SeS", "space_group": "P3m1", "property": "point defect", "of": {"defect": "Sr vacancy", "site": ["Sr", "1b", "1/3", "2/3", 0.4887]}, "method": {"name": "DD-RSH-CAM supercell at one k-point, with the atoms held where r²SCAN left them after a search in PBEsol, and corrected for its size", "program": "VASP 6.6.1, with our DFT code for the band gap and the permittivities, and pydefect 0.10.1 for the correction"}, "notes": ["At a charge of 0 or above, the vacancy's holes can bond the anions around it in many ways. So further starting structures brought those anions together, or moved one towards the empty site. The most promising new structures, if any, were also relaxed in r²SCAN, and count where it finds them clearly lower. A still lower one isn't ruled out.", "In our tests on nine oxides of Zn, Cd or main-group metals, DD-RSH-CAM's gap was always wider than the measured one, by 0.7 eV on average. So this gap may be too wide, and levels may lie nearer one edge or both than is given.", "The remaining notes are on the crystal's structure and ground state.", "The gap in r²SCAN is typically 20 to 30% too narrow, by our tests."], "caution": "Some of these results are doubtful; see the notes after them.", "values": {"host_band_gap_eV": 3.99, "stable_charges": [4, -1, -2], "further_charges_may_be_stable": true, "transition_levels": [{"charges": "+4/-1", "above_valence_band_eV": 1.48, "below_conduction_band_eV": 2.52}, {"charges": "-1/-2", "above_valence_band_eV": 1.52, "below_conduction_band_eV": 2.47}]}, "structure": {"cell": {"a": 3.968, "c": 11.684}, "sites": [["Sr", "1a", 0, 0, 0], ["Sr", "1b", "1/3", "2/3", 0.4887], ["Zn", "1c", "2/3", "1/3", 0.2643], ["Zn", "1c", "2/3", "1/3", 0.7754], ["O", "1c", "2/3", "1/3", 0.4257], ["O", "1c", "2/3", "1/3", 0.9369], ["Se", "1a", 0, 0, 0.6931], ["S", "1b", "1/3", "2/3", 0.1945]], "relaxed_in": "r²SCAN", "starting_structure": "a calculated one from the Open Quantum Materials Database"}, "ground_state": {"method": "r²SCAN", "program": "our DFT code", "energy_above_hull_meV_per_atom": 3, "magnetic_order": "none"}, "notes_on_the_results": {"notes": ["Charges from +4 to −2 were calculated, in a supercell of 56 atoms whose images lie 10.5 Å apart. There, at one mean-value k-point, away from Γ, VASP relaxed 30 defect structures with PBEsol, and then, with r²SCAN, the best at each charge that the defect held. A relaxation stops, often at its first step in the second functional, once it is predicted to gain under 4 meV more in the first or 8 meV in the second, and that gain is counted. One that runs out of steps may have up to 50 meV left. The size correction (after Kumagai and Oba) uses a static permittivity of 9.2 to 10.9 by axis. Of two sites it is on the one that is lowest at a charge of −2, by 0.05 eV in PBEsol. Its other charges were started only there, and on another site its levels may differ.", "VASP then ran DD-RSH-CAM on eight of the defect's structures and on the perfect cell, with the atoms held. Those are the states that were stable in r²SCAN or might become so, and the hybrid hasn't tested any other charge. The valence-band top is the perfect cell's highest level, moved by r²SCAN's step from its k-point to the true top, and the gap of 4.0 eV is DD-RSH-CAM's by our DFT code. DD-RSH-CAM's share of exact exchange falls from 100% at short range to 22% at long range, which is the inverse of the crystal's electronic permittivity, and is half way between at 0.4 Å.", "A hybrid can put a charge's structures and spins in another order than r²SCAN does, and tends to favour bonds between anions. So any other one that r²SCAN had relaxed was to be repeated too, if by r²SCAN's differences of energy it would come within 0.2 eV of being stable in DD-RSH-CAM, or within 0.8 eV where it has more such bonds than r²SCAN's choice. None came so near.", "As the Fermi level rises through the gap, the defect's charge goes from +4 to −1, then −2. (+4/−1) lies 1.48 eV above the valence-band top and 2.52 eV below the conduction-band bottom. It takes more than one electron at once (negative U), and there the charge +3 lies 0.69 eV higher, +2 lies 0.01 eV higher, +1 lies 0.73 eV higher and 0 lies 1.42 eV higher. (−1/−2) lies 1.52 eV above the valence-band top and 2.47 eV below the conduction-band bottom.", "At a charge of −2, its 3 nearest O (at first 2.41 Å away) move about 0.3 Å outwards. At a charge of −1, with one unpaired electron and 93% of the atoms' spin on one O, its 3 nearest O (at first 2.41 Å away) move about 0.25 Å outwards. At a charge of +4, one Se atom nearby moves 3.3 Å, into the empty site, and then has 3 O at 1.74 Å.", "At a charge of +4, DD-RSH-CAM leaves a force of 1.3 eV/Å, net of any in the perfect cell, on an atom, so that state might gain up to some tenths of an eV by relaxing. With self-interaction taken out, the study in r²SCAN traps a hole 1.07 eV from the valence-band top, at a charge of −1. Methods can differ by half an eV or more on such a carrier, even on one structure.", "Where this defect's charge is +4, +3, +2 or +1, an atom has left its site, or a carrier lies some way off, so the defect has no clear centre. The size correction's point charge is then put at whichever of several places, among the defect's parts, makes the correction largest. One point charge describes so extended a defect only roughly, so those energies and their levels are less sure.", "At a charge of +4 it has in effect become Se on Sr's site beside a vacancy of Se. No barrier to that change was calculated, so a plain vacancy may persist, with other levels. Only the nearest neighbours are listed, so longer bonds may be left out."], "on_the_method": {"known_error": "This sort of defect wasn't checked systematically, but donors' levels deeper than 0.1 eV were 0.4 eV from measured ones on average, and anion vacancies' 0.2 eV."}}, "run_times": {"this_property": ["Our DFT code, r²SCAN DFPT permittivity and Born charges with their ground state (8 atoms, 144 k-points, further k-points of its own for the field's response): 23 s on 16 vCPUs (AMD EPYC).", "Our DFT code, RPA@r²SCAN dielectric matrix at one q-point with its ground state (8 atoms, 4 k-points, 665 empty bands, 150 eV screening cutoff): 10 s on 16 vCPUs (AMD EPYC).", "Our DFT code, DD-RSH-CAM single point (8 atoms, 72 k-points): 36 s on 16 vCPUs (AMD EPYC).", "Our DFT code, r²SCAN single point (8 atoms, 72 k-points): 7 s on 4 vCPUs (AMD EPYC).", "Our DFT code, HSE06 single point (8 atoms, 72 k-points): 36 s on 16 vCPUs (AMD EPYC).", "Our DFT code, r²SCAN single point with band energies (8 atoms, 144 k-points, bands at 4 k-points): 7 s on 4 vCPUs (AMD EPYC).", "Our DFT code, r²SCAN DFPT Γ-point phonons, permittivity and Born charges with their ground state (8 atoms, 144 k-points, further k-points of its own for the field's response): 40 s on 16 vCPUs (AMD EPYC).", "pydefect, finite-size charge corrections, 38 runs: 2 to 5 s each on 4 vCPUs, summing to 89 s.", "Its runs, timed or not, include those on the perfect crystal, and the semilocal search for the defect's structures."]}}